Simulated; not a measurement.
{"formula": "NaLa4Se5", "space_group": "I4/m", "property": "optical response and colour of a metal", "method": {"name": "r²SCAN+rVV10", "program": "dft", "known_error": "In our tests on 21 metals, its reflectance near 633 nm missed the measured one by 4 percentage points in the median, but by 19 to 28 in copper, TiN and AuAl₂, and in an earlier test by 38 in VN."}, "notes": ["The spectrum is that of independent particles, without local fields or spin–orbit coupling. The free electrons' damping isn't calculated, but taken as 0.1 eV. The transitions between bands are smeared by 0.1 eV, and their lifetimes, which would smooth peaks and dips, are left out.", "A reflectance is a flat surface's at normal incidence, and the colour is that of its mirror reflection in daylight. They and ε are means over polarisations. The film is free-standing and has that mean ε, and the sunlight is AM1.5G. The sphere is far smaller than the wavelength, and a value for a range is a mean over photon energy. The dip is the lowest clear local minimum from 390 to 750 nm, and its place is only rough.", "r²SCAN+rVV10 misplaces the f levels of La, so the transitions from or to them are unreliable.", "The lowest plasmon is taken as the first energy at which ε₁ rises through zero with an ε₂ under 2, or under 5 if that zero is sharp. The strongest peak of energy loss can lie far higher."], "structure": {"cell": {"a": 9.588, "c": 6.053}, "sites": [["Na", "2a", 0, 0, 0], ["La", "8h", 0.2001, 0.3988, 0], ["Se", "2b", 0, 0, 0.5], ["Se", "8h", 0.0977, 0.7038, 0]], "relaxed_in": "r²SCAN+rVV10", "starting_structure": "a calculated one from the Alexandria database"}, "values": {"unscreened_plasma_energy_of_free_electrons_eV": 3.78, "least_unscreened_plasma_energy_over_polarisations_eV": 3.3, "polarisation_of_plasmon_and_onset": "along c", "lowest_plasmon_eV": 1.7, "interband_onset_eV": null, "width_of_clear_window_above_plasmon_eV": 0.09, "reflectance_percent": {"450 nm": 11, "550 nm": 17, "633 nm": 11, "650 nm": 10}, "permittivity_at_633_nm": {"ε1": 2.3, "ε2": 2.1}, "dip_in_reflectance": {"wavelength_nm": 660, "reflectance_percent": 10}, "interband_ε2": {"0.5 eV": 16, "0.75 eV": 18, "1 eV": 5.5, "1.25 eV": 2.4, "1.5 eV": 1.6, "2 eV": 2.1, "3 eV": 1.0, "5 eV": 8.0}, "colour_CIELAB": {"L*": 46, "a*": -9, "b*": 11, "C*": 14}, "sunlight_absorbed_by_an_opaque_piece_percent": 59, "daylight_through_a_10_nm_film_percent": 73, "width_of_hyperbolic_range_eV": 0.0, "absorption_of_a_small_sphere_in_water_um2_per_um3": {"400 to 700 nm": 13, "700 to 1350 nm": 27}, "mean_interband_ε2_from_800_to_2500_nm": 8.2}, "ground_state": {"method": "r²SCAN+rVV10", "program": "dft", "energy_above_hull_meV_per_atom": 12, "magnetic_order": "none"}, "notes_on_the_results": {"notes": ["The free electrons' plasma energy is 3.78 eV (3.3 across c and 4.6 along c). The plasmon is given for light polarised along c, where the crystal conducts best. With the transitions between bands, the lowest plasmon lies at 1.70 eV, where that polarisation's ε₁ rises through zero and ε₂, with the free electrons' part, is 1.2. By axis, the lowest plasmons are: none under 8 eV (a zero at 1.69 eV is too damped) across c and 1.70 eV along c.", "Up to 8 eV, the mean ε₂ of the transitions between bands has local peaks of 16 at 0.6 eV, 3.2 at 2.2 eV and 8.5 at 5.8 eV. For light polarised along c, the ε₂ of the transitions between bands is already over 1 at 0.3 eV, the lowest energy that is looked at, so no onset is given. But it falls under 1 higher up. Counting only energies below 5 eV, it stays there longest from 0.91 eV, and that stretch ends at 1.80 eV. It stays under 1 from the plasmon up to 1.80 eV, which is a clear window of 0.09 eV, less than the transitions are smeared by.", "Between 0.5 and 5 eV, a small sphere of it in water absorbs with its most prominent peak at 1.44 eV, where its cross-section for each volume is 81 μm² per μm³ and ε is −3.5 + 1.2i for the polarisation that absorbs most. The sphere's plasmon needs ε₁ near −3.5 and a small ε₂.", "From 6.91 eV to 7.22 eV, ε₁ is negative for one polarisation and positive for another. But to count as hyperbolic it has to be larger in size than ε₂ in both, and no such range is 0.05 eV wide. Within that stretch it comes nearest at 7.13 eV, where ε is −0.41 + 7.0i across c and 0.50 + 7.8i along c."]}, "run_times": {"this_property": ["r²SCAN+rVV10 single point with independent-particle optics (10 atoms, 256 k-points, 128-point k-mesh for the optics, 192 bands, k·p interpolation between the k-points): 48 s on 16 vCPUs (Intel Xeon)."]}}